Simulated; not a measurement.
{"formula": "MgAg4Sb", "space_group": "C2/m", "property": "Mössbauer parameters", "of": {"nucleus": "121Sb"}, "method": {"name": "r²SCAN", "program": "dft", "known_error": "In our tests its isomer shifts missed 16 measured ones by 0.5 mm/s on average, and its quadrupole couplings missed 83 measured ones of various elements, three of them Sb's, by 10% in the median."}, "notes": ["The parameters are for atoms at rest. Velocities are for the γ ray of 37.13 keV. The coupling is eQVzz, for the ground level's tabulated quadrupole moment Q of −543 mb (Stone, IAEA, INDC(NDS)-0833, 2021).", "The isomer shift is against InSb, from the density at the nucleus by a straight line that is fitted to the measured shifts of 16 sites. In our tests that line put InSb itself at +0.47 mm/s, and not at zero. How well it ranks similar crystals hasn't been tested.", "Spin–orbit coupling is left out, which can move the gradients at and beside Sb. In our tests it moved some heavy elements' by next to nothing, and Bi's in Bi₂Se₃ by over half."], "structure": {"cell": {"a": 5.207, "b": 9.094, "c": 5.068, "beta": 107.92}, "sites": [["Mg", "2a", 0, 0, 0], ["Ag", "4g", 0, 0.3228, 0], ["Ag", "4h", 0, 0.1655, 0.5], ["Sb", "2d", 0, 0.5, 0.5]], "relaxed_in": "r²SCAN", "starting_structure": "a calculated one from the Alexandria database"}, "values": {"sites": {"Sb": {"isomer_shift_mm_per_s": -1.94, "quadrupole_coupling_mm_per_s": 5.63, "Vzz_1e21_V_per_m2": -12.8, "asymmetry": 0.32, "Vzz_axis": "at 52° to its shortest bond (to Ag)"}}}, "ground_state": {"method": "r²SCAN", "program": "dft", "energy_above_hull_meV_per_atom": 123, "magnetic_order": "none"}, "notes_on_the_results": {"notes": ["By Löwdin's projections, Sb's valence shell holds 1.87 s and 4.06 p electrons, of which the p orbital along the axis of Vzz holds 1.45 electrons, and the two across it 1.31 each on average. These counts move charge from anions to cations, so they compare only between sites with like neighbours, and to about 0.03 electron. In our tests an imbalance of under 0.2 electron followed the gradient poorly. In a few test crystals an s electron was worth about −19 mm/s of shift, and a p electron +1."]}, "run_times": {"this_property": ["r²SCAN single point with electric field gradients, 2 runs (6 atoms): 12 s (1,617 k-points) and 21 s (3,402 k-points) on 16 vCPUs (AMD EPYC).", "r²SCAN single point (6 atoms, 768 k-points): 40 s on 4 vCPUs (Intel Xeon).", "Together these used 11 vCPU-minutes."]}}